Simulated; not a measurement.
{"formula": "Cs2KSmCl6", "space_group": "Fm-3m", "property": "refractive index and optical absorption", "method": {"name": "r²SCAN+rVV10 by independent particles, moved to HSE06's gap, without excitons, local fields, phonons or spin–orbit coupling", "program": "our DFT code"}, "notes": ["The 4f electrons of Sm are held in the core, so every transition from or to them is missing, and the real crystal can absorb light below these onsets.", "The onsets rest on HSE06's gap, which is too narrow in such halides, and leave out excitons, which lower a real edge and so take back part of that error. In our tests on five, that gap lay from 1.5 eV under the measured edge of absorption to 0.3 above it.", "The remaining notes are on the crystal's structure and ground state.", "A real form can lie above another if it is made at high pressure or temperature. DFT can also misrank two forms, as r²SCAN puts rutile above anatase, and hcp Co above bcc.", "Sm is calculated as trivalent, with its 4f electrons held in the core, so their moment and levels are left out. Its PAW file is pslibrary's, regenerated with an added f projector that was set by agreement with VASP.", "Sm's empty 4f level may really lie below the conduction band, and narrow the gap.", "The gap in r²SCAN+rVV10 is usually too narrow, unless a real 4f level lies inside it."], "values": {"refractive_index_at_long_wavelengths": 1.63, "electronic_permittivity": 2.64, "refractive_index_at_589_nm": 1.65, "abbe_number": 44, "onset_of_direct_absorption_at_1_per_μm_eV": 6.7, "onset_above_band_gap_eV": 0.16, "onset_of_direct_absorption_at_10_per_μm_eV": 6.83, "direct_absorption_at_589_nm_per_μm": 0, "efficiency_of_an_ideal_solar_cell_0.5_μm_thick_by_direct_absorption_percent": 0.0}, "structure": {"cell": {"a": 11.189}, "sites": [["Cs", "8c", 0.25, 0.25, 0.25], ["K", "4a", 0, 0, 0], ["Sm", "4b", 0.5, 0.5, 0.5], ["Cl", "24e", 0.2613, 0, 0]], "relaxed_in": "r²SCAN+rVV10", "starting_structure": "a calculated one from the Materials Project"}, "ground_state": {"method": "r²SCAN+rVV10", "program": "our DFT code", "energy_above_hull_meV_per_atom": 24, "magnetic_order_without_4f_moments": "none"}, "notes_on_the_results": {"notes": ["Every transition is moved up by 0.87 eV, which makes the least direct gap 6.54 eV, as in HSE06. That is also its band gap.", "The transition across r²SCAN+rVV10's least direct gap, at Γ, is forbidden or nearly so: its Kane energy 2|p|²/m is under 0.01 eV. The first transition at that point whose mean Kane energy is 1 eV or more lies 0.17 eV higher.", "Up to 14 eV, the mean ε₂, smoothed, has 5 peaks, of which the lowest in energy and the most prominent are 4.3 at 7.2 eV, 3.4 at 9.0 eV, 4.0 at 9.6 eV and 4.6 at 10.3 eV.", "The remaining notes are on the crystal's structure and ground state.", "Another structure of this formula, one from Alexandria in space group P2_1/c, lies 15 meV per atom below the crystal."], "on_the_method": {"known_error": "We have no test with 4f electrons held in the core, and in our tests on 54 other crystals with direct gaps over 1.2 eV, it missed the refractive index measured below the gap by 3% on average."}}, "run_times": {"this_property": ["Our DFT code, HSE06 single point with band energies (10 atoms, 16 k-points, bands at 2 k-points): 31 s on 16 vCPUs (AMD EPYC).", "Our DFT code, r²SCAN+rVV10 single point with independent-particle optics, 2 runs (10 atoms, 4×4×4 k-mesh): 25 s (1 k-point for the optics, 42 empty bands) and 2.7 min (71 empty bands) on 4 vCPUs (AMD EPYC).", "Together these used 21 vCPU-minutes."]}}